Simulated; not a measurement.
{"formula": "C2H6ClN5O4", "space_group": "P-1", "property": "refractive index and optical absorption", "method": {"name": "r²SCAN+rVV10 by independent particles, moved to HSE06's gap, without excitons, local fields, phonons or spin–orbit coupling", "program": "dft", "known_error": "In our tests on three crystals of molecules or rare-gas atoms the refractive index was 6 to 9% too high, partly because their relaxed cells are denser than the measured ones."}, "notes": ["Local fields, which are strong in a molecule or a molecular ion, would lower the index most along its bonds, and can halve the birefringence, though they hardly changed a carbonate's.", "The onsets rest on HSE06's gap, which is too narrow in such crystals, and leave out excitons, which lower a real edge and so take back much of that error, or reverse it. In our two tests, that gap lay 0.3 and 0.4 eV above the measured edge of absorption.", "The remaining notes are on the crystal's structure and ground state.", "In a crystal of molecules, the gap in r²SCAN+rVV10 was typically 35 to 45% narrower than by G₀W₀ in our tests."], "structure": {"cell": {"a": 5.27, "b": 7.562, "c": 8.894, "alpha": 74.66, "beta": 83.62, "gamma": 83.74}, "sites": [["C", "2i", 0.0078, 0.1045, 0.1895], ["C", "2i", 0.2154, 0.9374, 0.3867], ["H", "2i", 0.0717, 0.1734, 0.7053], ["H", "2i", 0.181, 0.7063, 0.9722], ["H", "2i", 0.2051, 0.335, 0.1801], ["H", "2i", 0.2457, 0.6664, 0.4998], ["H", "2i", 0.2815, 0.9258, 0.9294], ["H", "2i", 0.4355, 0.8049, 0.5583], ["O", "2i", 0.2268, 0.4575, 0.9139], ["O", "2i", 0.2376, 0.3877, 0.6688], ["O", "2i", 0.382, 0.5448, 0.2457], ["O", "2i", 0.4328, 0.1758, 0.8781], ["N", "2i", 0.0316, 0.9352, 0.2889], ["N", "2i", 0.1458, 0.8427, 0.9259], ["N", "2i", 0.175, 0.2011, 0.227], ["N", "2i", 0.2773, 0.7937, 0.5056], ["N", "2i", 0.307, 0.0994, 0.3521], ["Cl", "2i", 0.3799, 0.3697, 0.8039]], "relaxed_in": "r²SCAN+rVV10", "starting_structure": "a measured one from the Crystallography Open Database"}, "values": {"refractive_index_at_long_wavelengths": 1.65, "electronic_permittivity": 2.73, "refractive_index_at_589_nm": 1.67, "refractive_index_at_589_nm_by_polarisation": {"at 50° from c": 1.51, "at 30° from b": 1.73, "at 42° from c": 1.76}, "birefringence_at_long_wavelengths": 0.233, "birefringence_at_589_nm": 0.248, "abbe_number": 47, "onset_of_direct_absorption_at_1_per_μm_eV": 5.83, "onset_above_band_gap_eV": 0.15, "onset_of_direct_absorption_at_10_per_μm_eV": 5.91, "direct_absorption_at_589_nm_per_μm": 0, "efficiency_of_an_ideal_solar_cell_0.5_μm_thick_by_direct_absorption_percent": 0.0}, "ground_state": {"method": "r²SCAN+rVV10", "program": "dft", "energy_above_hull_meV_per_atom": 556, "magnetic_order": "none"}, "notes_on_the_results": {"notes": ["Every transition is moved up by 1.07 eV, which makes the least direct gap 5.76 eV, as in HSE06. The band gap in HSE06 is 5.69 eV, and without phonons nothing is absorbed between the two.", "The transition across r²SCAN+rVV10's least direct gap, at Γ, is weak: its Kane energy 2|p|²/m is 0.05 eV, as a mean over polarisations. The first transition at that point whose mean Kane energy is 1 eV or more lies 0.43 eV higher.", "Some polarisation reaches 1 per μm at 5.82 eV, and at 6.16 eV all of them do, a spread of 0.33 eV. The first polarisation lies at 46° from b and the last at 50° from b, 89° apart.", "Up to 13 eV, the mean ε₂, smoothed by 0.1 eV, has peaks of 2.7 at 6.1 eV, 1.7 at 7.8 eV, 2.9 at 10.1 eV and 2.7 at 12.3 eV."]}, "run_times": {"this_property": ["HSE06 single point with band energies (36 atoms, 18 k-points, bands at 8 k-points): 19 s on 16 vCPUs (AMD EPYC).", "r²SCAN+rVV10 single point with independent-particle optics (36 atoms, 60 k-points, 30-point k-mesh for the optics, 155 bands, k·p interpolation between the k-points): 28 s on 16 vCPUs (Intel Xeon).", "r²SCAN+rVV10 single point with independent-particle optics (36 atoms, 60 k-points, 1 k-point for the optics, 58 empty bands): 21 s on 16 vCPUs (Intel Xeon).", "Together these used 18 vCPU-minutes."]}}